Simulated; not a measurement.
{"formula": "CsGa3S5", "space_group": "P2_1/c", "property": "lattice thermal conductivity", "of": {"temperature_K": 600}, "method": {"name": "the phonons' Boltzmann equation with three-phonon, four-phonon and isotope scattering, and wave-like tunnelling between branches, on forces from r²SCAN+rVV10", "program": "The DFT code, phono3py 4.13 and FourPhonon 1.3, with our own scripts for the force constants", "known_error": "In our test of r²SCAN near 300 K on 7 crystals with such strongly damped phonons, it was typically a factor of 1.4 from the measured value, and mostly too low."}, "notes": ["The crystal is taken as perfectly ordered, and any mixing of its elements on one kind of site, as in a solid solution, would usually lower the conductivity, and greatly if their masses differ widely.", "The conductivity is a mean over directions, for the perfect lattice as it is at 0 K, whether or not that survives to this temperature.", "The force constants were fitted to the forces in 70 randomly displaced supercells, with Born charges found by perturbation theory with r²SCAN.", "The strongest bonds set the cubic forces' share, which says little of a loosely held atom.", "The carriers' medians are weighted by the heat that each mode carries, and that of the free path needn't be the product of the other two. These medians follow whichever modes still carry the heat, so more scattering can raise them.", "Branches are counted from the lowest at each wavevector.", "The phonons' mesh has 175 wavevectors, and a listed mode's share of the heat is that of all its equivalent wavevectors together. The modes nearest Γ also stand for the longer waves that the mesh misses, so their shares, and those of the lowest frequencies, depend on the mesh. The four-phonon rates are sampled at random, so the lifetime and share of a mode that is scattered mostly that way can be far off.", "Tunnelling between branches is in the conductivity, and is left out of the shares of the heat and of the medians.", "An element's sites are numbered in the order in which the structure lists them.", "Wavevectors q are in the reciprocal axes of the conventional cell.", "The remaining notes are on the crystal's structure and ground state.", "The gap in r²SCAN+rVV10 is typically 20 to 30% too narrow, by our tests."], "caution": "Some of these results are doubtful; see the notes after them.", "structure": {"cell": {"a": 10.623, "b": 12.724, "c": 6.922, "beta": 91.06}, "sites": [["Cs", "4e", 0.1399, 0.0796, 0.3677], ["Ga", "4e", 0.1646, 0.7001, 0.4846], ["Ga", "4e", 0.3687, 0.038, 0.897], ["Ga", "4e", 0.4843, 0.724, 0.262], ["S", "4e", 0.0588, 0.6996, 0.7653], ["S", "4e", 0.1786, 0.534, 0.3713], ["S", "4e", 0.3344, 0.1908, 0.7479], ["S", "4e", 0.3572, 0.7089, 0.9936], ["S", "4e", 0.4543, 0.0505, 0.2118]], "relaxed_in": "r²SCAN+rVV10", "starting_structure": "a calculated one from the Materials Project"}, "values": {"conductivity_W_per_m_K": 0.58, "conductivity_by_axis_W_per_m_K": {"a": 0.38, "b": 0.61, "c": 0.74}, "isotopically_pure_conductivity_W_per_m_K": 0.58, "conductivity_in_100_nm_grains_W_per_m_K": 0.51, "conductivity_by_axis_within_one_100_nm_grain_W_per_m_K": {"a": 0.33, "b": 0.55, "c": 0.66}, "frequency_below_which_heat_is_carried_in_100_nm_grains_cm-1": {"50%": 30, "90%": 146}, "percent_of_heat_by_the_lowest_three_branches_in_100_nm_grains": 62, "lattice_thermal_diffusivity_mm2_per_s": 0.37, "isochoric_heat_capacity_MJ_per_m3_K": 1.55, "heat_carriers": {"median_free_path_nm": 12, "median_speed_km_per_s": 1.7, "median_lifetime_ps": 6.9, "percent_of_heat_capacity_that_carries_half_the_heat": 0.46}, "frequency_below_which_heat_is_carried_cm-1": {"50%": 27, "90%": 144}, "percent_of_heat_by_frequency_cm-1": {"0 to 20": 34, "20 to 40": 36, "40 to 60": 7, "60 to 80": 5, "80 to 100": 3, "100 to 120": 2, "120 to 140": 3, "140 to 160": 3, "160 to 180": 1, "180 to 200": 1, "over 200": 5}, "percent_of_heat_by_branch": {"1": 20, "2": 27, "3": 20, "4": 3, "5": 1, "6": 0, "7 to 108": 28}, "modes_that_carry_the_most_heat": [{"branch": 2, "at": "q = (0, 0, 1/7)", "equivalent_wavevectors": 2, "frequency_cm-1": 15, "speed_km_per_s": 2.1, "lifetime_ps": 30, "percent_of_heat": 3.8}, {"branch": 3, "at": "q = (0, 1/5, 1/7)", "equivalent_wavevectors": 4, "frequency_cm-1": 31, "speed_km_per_s": 3.0, "lifetime_ps": 8.9, "percent_of_heat": 3.5}, {"branch": 3, "at": "q = (0, 1/5, 0)", "equivalent_wavevectors": 2, "frequency_cm-1": 20, "speed_km_per_s": 3.3, "lifetime_ps": 15, "percent_of_heat": 3.3}, {"branch": 3, "at": "q = (1/5, 0, 0)", "equivalent_wavevectors": 2, "frequency_cm-1": 19, "speed_km_per_s": 2.8, "lifetime_ps": 16, "percent_of_heat": 3.1}, {"branch": 3, "at": "q = (0, 0, 1/7)", "equivalent_wavevectors": 2, "frequency_cm-1": 24, "speed_km_per_s": 3.0, "lifetime_ps": 11, "percent_of_heat": 2.9}, {"branch": 2, "at": "q = (0, 1/5, 0)", "equivalent_wavevectors": 2, "frequency_cm-1": 12, "speed_km_per_s": 2.1, "lifetime_ps": 30, "percent_of_heat": 2.7}, {"branch": 2, "at": "q = (1/5, 1/5, 0)", "equivalent_wavevectors": 4, "frequency_cm-1": 16, "speed_km_per_s": 1.8, "lifetime_ps": 20, "percent_of_heat": 2.6}, {"branch": 2, "at": "q = (0, 1/5, 1/7)", "equivalent_wavevectors": 4, "frequency_cm-1": 18, "speed_km_per_s": 2.0, "lifetime_ps": 14, "percent_of_heat": 2.4}], "heat_capacity_weighted_anharmonic_linewidth_percent_of_frequency": 4.4, "cubic_forces_at_classical_thermal_displacements_percent_of_harmonic": 26, "four_phonon_percent_of_heat_carrying_phonons_scattering": 17, "tunnelling_percent_of_conductivity": 34}, "ground_state": {"method": "r²SCAN+rVV10", "program": "dft", "energy_above_hull_meV_per_atom": 0, "magnetic_order": "none"}, "notes_on_the_results": {"notes": ["The conductivity would be 15% higher without four-phonon scattering, and unchanged in the relaxation-time approximation.", "Our own correction for the longest sound waves, which phono3py's mesh samples poorly, gives 12% of the conductivity.", "The grains' walls are taken to scatter every phonon. The conductivity in grains includes 0.20 W/(m K) of tunnelling, which was calculated again with the walls' scattering added to the modes' widths. The values by axis within one grain include tunnelling.", "Tunnelling isn't calculated again for the mean values without four-phonon scattering and with one isotope of each element, but is held at 0.20 W/(m K).", "By the fitted force constants, the lowest optical mode at Γ is 30 cm⁻¹, with 66% of its kinetic energy on Cs, 20% on S and 14% on Ga; and the lowest mode of the waves that double the cell, at q = (1/2, 0, 0), is 22 cm⁻¹, moving the atoms mostly along c, with 50% of its kinetic energy on Ga (20% on Ga3 and 17% on Ga2), 35% on S and 15% on Cs. Under 40 cm⁻¹ the fit can be off by tens of cm⁻¹, and can hide a weak instability. A mode can be low because its atoms are heavy, so these shares needn't show which atom is held most loosely.", "At 600 K its phonons are strongly damped. Heat then also shifts their frequencies, which is left out, and can change the value by a third or more.", "A separate calculation of its harmonic spectrum, by frozen waves, found no imaginary mode at its own wavevectors."]}, "run_times": {"this_property": ["Drawing of randomly displaced supercells: 3 s on 4 vCPUs (Intel Xeon).", "r²SCAN+rVV10 single point, 74 runs: from 9 s (144 atoms, 1 k-point) to 3.8 min (180 atoms, 2×2×2 k-mesh) on 16 vCPUs, summing to 58 min.", "r²SCAN DFPT permittivity and Born charges with their ground state (36 atoms, 12 k-points, further k-points of its own for the field's response): 70 s on 16 vCPUs (Intel Xeon).", "phono3py and FourPhonon, phonon Boltzmann transport with three-phonon scattering and randomly sampled four-phonon processes, after a fit of force constants to given forces (36 atoms, 175 three-phonon q-points): 15 min on 16 vCPUs (AMD EPYC).", "Together these used 20 vCPU-hours."]}}